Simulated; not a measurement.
{"formula": "SrCa2SnS4", "space_group": "P2/m", "property": "band gap under pressure", "method": {"name": "r²SCAN+rVV10, from cells of slightly less and more volume with the shape and atoms relaxed, at 0 K", "program": "dft", "known_error": "In our tests of r²SCAN on nine mostly stiff crystals without moments, the gap's dE/d ln V was on average 1.0 eV from the measured one and its dE/dP 7 meV per GPa, though a soft crystal's error per GPa can be many times that."}, "notes": ["The slopes leave out spin–orbit coupling, which can change them.", "The remaining notes are on the crystal's structure and ground state.", "The gap in r²SCAN+rVV10 is typically 20 to 30% too narrow, by our tests."], "values": {"gap_slope_with_pressure_meV_per_GPa": -91.5, "gap_slope_with_log_volume_eV": 5.52, "least_direct_gap_slope_with_log_volume_eV": 1.01, "hydrostatic_bulk_modulus_GPa": 60.3}, "structure": {"cell": {"a": 7.083, "b": 4.096, "c": 7.151, "beta": 109.34}, "sites": [["Sr", "1a", 0, 0, 0], ["Ca", "1f", 0, 0.5, 0.5], ["Ca", "1g", 0.5, 0, 0.5], ["Sn", "1e", 0.5, 0.5, 0], ["S", "2m", 0.2481, 0, 0.7381], ["S", "2n", 0.2561, 0.5, 0.2628]], "relaxed_in": "r²SCAN+rVV10", "starting_structure": "a calculated one from the Alexandria database"}, "ground_state": {"method": "r²SCAN+rVV10", "program": "dft", "energy_above_hull_meV_per_atom": 55, "band_gap_eV": 2.03, "band_gap_with_spin_orbit_eV": 2.03, "magnetic_order": "none"}, "notes_on_the_results": {"notes": ["With 2% less and more volume (steps of 0.02 in ln V), and the shape and atoms relaxed, the pressure changes by +1.26 and −1.16 GPa, which is a bulk modulus of 60.3 GPa. Each 1% of volume changes a by 0.35%, b by 0.35% and c by 0.31%, and the angles too.", "The r²SCAN+rVV10 gap changes by −113 meV when squeezed and by +108 meV when stretched, so dE/d ln V is 5.52 eV and dE/dP is −91.5 meV per GPa.", "The least direct gap changes by −22 meV when squeezed and by +18 meV when stretched, so its dE/d ln V is 1.01 eV and its dE/dP is −16.7 meV per GPa."]}, "run_times": {"this_property": ["r²SCAN+rVV10 relaxation in a fixed cell, 7 runs (8 atoms, 224 k-points): from 8 s (1 step) to 13 s (3 steps) on 16 vCPUs (AMD EPYC), summing to 73 s.", "r²SCAN+rVV10 single point with band energies, 3 runs (8 atoms, 54 k-points, bands at 55 k-points): 13 to 19 s each on 4 vCPUs (AMD EPYC), summing to 46 s.", "Together these used 23 vCPU-minutes."]}}